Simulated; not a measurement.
{"subject": "A step of wet etching: the Si–Si bond of SiH(SiH₃)₂–SiH₃, attacked in water by H₂O₂ with HF, as an oxidant, with 3 further water molecules", "context": "The cluster is a free molecule that stands for one site of silicon, with no lattice to hold it. The etchant is met in mixtures of HF and H₂O₂. Clusters and etchants are crossed systematically, so this needn't be a workable etch, and one step's rate isn't a film's etch rate.", "cluster_smiles": "[SiH3][SiH:1]([SiH3])[SiH3:2]", "etchant_smiles": "[OH:3][OH:4].F", "numbered_atoms": "1 is the centre, 2 leaves it, and 3 or an atom like it attacks, and parts from 4. Protons on N, O, S and halogens are free to move, so the names are of the starting forms.", "total_charge": 0, "method": {"search": "A learned potential (OrbMol-v2), with a correction for the solvent that we fitted to DFT, searched at random for the complexes, intermediates and saddles, with protons passing directly or by way of the other molecules. It kept only paths on which the named etchant breaks the named bond, though a water may bind the centre too, and which leave the cluster's other bonds whole. So an attack by another of the molecules, on another bond or on a capping group may be faster. Most of that search ran on a quicker network that we taught to copy the potential, which then refined the lowest. All structures are closed shells, so no path by way of radicals, or of the solid's own electrons and holes, was searched.", "structures_and_vibrations": "B3LYP-D4 in PySCF, in a C-PCM continuum of water with SMD's radii (but at least 2 Å for metals), then converged the lowest candidates, followed each saddle downhill to both its ends by relaxations in short steps, and gave the vibrations, by differences of its forces. Its basis is def2-SVP on H to F, and def2-TZVP on heavier atoms without the main groups' f functions, with diffuse functions on N, chalcogens and halogens. Every structure, vibration and energy here is from DFT or beyond. ", "energies": "Final energies are single points by PySCF, in the def2-TZVPD basis with density fitting, in SMD's continuum of water at 25 °C, with SMD18's radii for Br and I and at least 2 Å for each metal. Elements past Kr have def2's scalar-relativistic core potentials, and there is no other relativity, no spin–orbit coupling and no counterpoise correction. The second continuum is C-PCM, with 1.2 times the van der Waals radii (1.32 Å for H, and at least 2.4 Å for metals) and no surface tensions. The values in a vacuum are on the same structures. There most ions with two or more negative charges don't bind their last electrons, which only the basis holds in. CCSD(T) is a composite estimate of its basis limit in a vacuum, with ωB97M-V's solvation energy added: Hartree–Fock in quadruple zeta, MP2's correlation extrapolated from triple and quadruple zeta (both by PySCF), and Psi4's DLPNO-CCSD(T) less its local MP2 in triple zeta, with its normal cut-offs, but for a tight one on pairs and looser ones on triples. The bases are jun-cc-pV(n+d)Z for H, B to F and Al to Cl, cc-pwCVnZ for the d block, and aug-cc-pwCVnZ less its highest diffuse shell for the heavier p block, with core potentials from Cu on. The d block's outer cores and the heavier p block's d shells are correlated, and other cores are frozen. On 14 small reactions of ours, the local approximation was 0.014 eV (0.6% of their mean size) from canonical CCSD(T) on average, and at most 0.04 eV (3%), and bound every complex a little too weakly.", "charges_and_bond_orders": "Charges, Wiberg's bond orders (both in intrinsic atomic orbitals) and frontier levels are ωB97M-V's in SMD. Atoms are numbered by their lines in that point's own structure, and angles are in degrees.", "free_energies": "A free energy adds to each method's energy the zero-point and thermal terms of a rigid rotor and harmonic oscillator, with Grimme's free-rotor entropy for soft modes, at 1 mol/L. Each state is the lowest arrangement that was found for it, with no symmetry number or entropy of conformers, so values are for one bond. Changes of conformer and of hydrogen bonds, the moves of protons away from an intermediate's centre or within the reactants' and products' complexes, and a metal's uptake of water are all taken to be fast.", "barriers_and_rates": "The barrier is the largest rise in free energy along the path, from the separate reactants, their complex, or any intermediate that is reached before that rise's top. B3LYP-D4, with estimated thermal terms, judges which minima off the path are so reached. But where such a minimum seemed deep enough to raise the barrier, and its way in lay within about 30 kJ/mol of that top, ωB97M-V at 25 °C settles it for all methods. Every method's barrier is along the path that is lowest by ωB97M-V, which needn't be its own lowest. Rates are Eyring's, with no tunnelling or recrossing. The continuum is that of pure water at 25 °C at every temperature, which is a rough stand-in for a hot or concentrated bath, and its own entropy is counted in the energy. Bringing molecules together costs a gas's entropy here, so a barrier from the separate reactants probably grows too fast with temperature, by roughly 15 kJ/mol in 100 K, and these rates give no reliable activation energy."}, "known_errors": "These calculations missed their check against measurements, in every method. On 31 measured rates of molecules in water, ωB97M-V's barriers are 13 kJ/mol (17%) off on average, which is over a hundredfold in rate. It orders 49 of 53 clearly different pairs of molecules' rates rightly, but its differences are about as far off as the measured ones are large. Against 19 etch rates of Si, Ge and their compounds, each taken as one site's barrier, it's 27 kJ/mol (30%) off, and orders only 16 of 21 clear pairs rightly, so it doesn't predict selectivities. Its 22 activation energies are 30 kJ/mol (51%) too low on average. No molecule tested an oxidation, fluoride's attack on Si, or any bond of Si or Ge but Si–O, and nothing tested HfO₂, ZrO₂, a low-k film or any III–V compound but AlN. For Si–Si and Si–H bonds, ωB97M-V's barriers are 4 kJ/mol (5%) off on average against five etch rates of silicon, in baths with no oxidant. In our oxidations by peroxides, ωB97M-V is on average 14 kJ/mol (about 12% of the barrier) above CCSD(T) at 100 highest saddles whose O–O is over 1.7 Å, by up to 49, but on average level with it at 292 shorter ones. So a barrier with a long O–O is probably too high, and its choice between two mechanisms with unlike O–O lengths is unreliable. The products' complex is the lowest oxidised form that was found, which may lie further steps beyond the last saddle. In our own tests, three new searches in place of the one, with an earlier and less thorough way of following them up, moved 102 barriers by 4 kJ/mol (6%) on average, 13 of them by over 10, and by at most 26. Converging and vibrating the structures again in a triple-zeta basis on every atom moved 21 smaller cases' barriers by 1.2 kJ/mol (1.4%) on average, and by at most 4. The forces leave out the grid's response. Adding it, on a finer grid, moved 34 structures' free energies by 0.3 kJ/mol on average (0.4% of a typical barrier), and by at most 3.", "separate_reactants": {"about": "The zero of every level is the cluster alone at 1 mol/L, and the etchant together with its waters at 1 mol/L, each in the continuum. That leaves out the coming together of HF and H₂O₂ from a dilute bath, whose free energy is +10 kJ/mol by ωB97M-V at 1 mol/L, from three waters round each.", "cluster": {"centre": "Si2", "centre's_charge": -0.0, "centre's_neighbours": [{"atoms": "Si2–Si4", "group": "SiH₃, which leaves", "length_ang": 2.346, "bond_order": 1.0, "charge": 0.41}, {"atoms": "Si2–Si1", "group": "SiH₃", "length_ang": 2.346, "bond_order": 1.0, "charge": 0.41, "angle_from_the_leaving_atom": 110}, {"atoms": "Si2–Si3", "group": "SiH₃", "length_ang": 2.346, "bond_order": 1.0, "charge": 0.41, "angle_from_the_leaving_atom": 110}, {"atoms": "Si2–H8", "group": "H", "length_ang": 1.491, "bond_order": 0.96, "charge": -0.09, "angle_from_the_leaving_atom": 109}], "highest_filled_eV": -9.767, "lowest_empty_eV": 1.078}, "etchant_with_its_waters": {"molecules": "H₂O₂ + HF + 3 H₂O", "highest_filled_eV": -10.851}}, "mechanism": "oxidation in several steps", "lowest_path_found": [{"point": "the reactants' complex", "molecules": "Si₄H₁₀ + H₂O₂ + HF + 3 H₂O", "free_energy_at_25_C_kJ_per_mol": {"ωB97M-V": 30.1, "PBE0-D3(BJ)": 29.8, "r²SCAN-D4": 30.0, "LC-ωPBE-D3(BJ)": 29.5, "ωB97M-V in C-PCM": 36.5}, "energy_without_thermal_terms_by_ωB97M-V_kJ_per_mol": -19.2, "centre": "Si2", "centre's_charge": -0.0, "centre's_neighbours": [{"atoms": "Si2–Si4", "group": "SiH₃, which leaves", "length_ang": 2.347, "bond_order": 1.0, "charge": 0.41}, {"atoms": "Si2–Si1", "group": "SiH₃", "length_ang": 2.346, "bond_order": 1.0, "charge": 0.41, "angle_from_the_leaving_atom": 109}, {"atoms": "Si2–Si3", "group": "SiH₃", "length_ang": 2.347, "bond_order": 1.0, "charge": 0.41, "angle_from_the_leaving_atom": 109}, {"atoms": "Si2–H14", "group": "H", "length_ang": 1.488, "bond_order": 0.96, "charge": -0.09, "angle_from_the_leaving_atom": 109}]}, {"point": "saddle 1", "what": "Between the two ends of its descents, Si4–O5 forms, H21 moves from O10 to F7, H24 moves from F7 to O8, H27 moves from O8 to O9 and H28 moves from O5 to O10.", "unstable_mode_per_cm": "184i", "that_mode_mostly_changes": ["F7–H21", "O10–H21", "O5–H28", "F7–H24"], "free_energy_at_25_C_kJ_per_mol": {"ωB97M-V": 110.4, "PBE0-D3(BJ)": 102.4, "r²SCAN-D4": 93.9, "LC-ωPBE-D3(BJ)": 107.7, "ωB97M-V in C-PCM": 124.6}, "energy_without_thermal_terms_by_ωB97M-V_kJ_per_mol": 62.1, "centre": "Si2", "centre's_charge": -0.01, "centre's_neighbours": [{"atoms": "Si2–Si4", "group": "SiH₃(O), which leaves", "length_ang": 2.351, "bond_order": 0.96, "charge": 0.5}, {"atoms": "Si2–Si1", "group": "SiH₃", "length_ang": 2.345, "bond_order": 0.99, "charge": 0.4, "angle_from_the_leaving_atom": 121}, {"atoms": "Si2–Si3", "group": "SiH₃", "length_ang": 2.348, "bond_order": 1.0, "charge": 0.4, "angle_from_the_leaving_atom": 107}, {"atoms": "Si2–H14", "group": "H", "length_ang": 1.496, "bond_order": 0.95, "charge": -0.11, "angle_from_the_leaving_atom": 109}], "other_changing_bonds": [{"atoms": "Si4–O5", "length_ang": 2.14, "bond_order": 0.23}, {"atoms": "O5–H28", "length_ang": 1.438, "bond_order": 0.25}, {"atoms": "F7–H21", "length_ang": 1.173, "bond_order": 0.38}, {"atoms": "F7–H24", "length_ang": 1.588, "bond_order": 0.13}, {"atoms": "O8–H27", "length_ang": 1.377, "bond_order": 0.28}, {"atoms": "O9–H27", "length_ang": 1.088, "bond_order": 0.55}, {"atoms": "O10–H21", "length_ang": 1.176, "bond_order": 0.45}, {"atoms": "O10–H28", "length_ang": 1.061, "bond_order": 0.6}], "other_imaginary_modes_counted_as_real_per_cm": ["21i"]}, {"point": "intermediate 1", "what": "an intermediate with the bond whole", "molecules": "Si₄H₁₁O₂⁻ + HF + H₃O⁺ + 2 H₂O", "free_energy_at_25_C_kJ_per_mol": {"ωB97M-V": 104.8, "PBE0-D3(BJ)": 97.5, "r²SCAN-D4": 89.2, "LC-ωPBE-D3(BJ)": 104.7, "ωB97M-V in C-PCM": 118.6}, "energy_without_thermal_terms_by_ωB97M-V_kJ_per_mol": 56.7, "centre": "Si2", "centre's_charge": -0.02, "centre's_neighbours": [{"atoms": "Si2–Si4", "group": "SiH₃(O), which leaves", "length_ang": 2.365, "bond_order": 0.93, "charge": 0.51}, {"atoms": "Si2–Si1", "group": "SiH₃", "length_ang": 2.347, "bond_order": 1.0, "charge": 0.4, "angle_from_the_leaving_atom": 110}, {"atoms": "Si2–Si3", "group": "SiH₃", "length_ang": 2.344, "bond_order": 1.0, "charge": 0.4, "angle_from_the_leaving_atom": 117}, {"atoms": "Si2–H14", "group": "H", "length_ang": 1.495, "bond_order": 0.95, "charge": -0.1, "angle_from_the_leaving_atom": 108}], "imaginary_modes_counted_as_real_per_cm": ["8i"]}, {"point": "saddle 2", "what": "Between the two ends of its descents, Si2–O6 forms, Si2–Si4 breaks, O5–O6 breaks, H22 moves from F7 to O5 and H27 moves from O9 to F7.", "unstable_mode_per_cm": "510i", "that_mode_mostly_changes": ["O5–O6", "O5–H22", "Si2–O6", "F7–H22"], "free_energy_at_25_C_kJ_per_mol": {"ωB97M-V": 124.2, "PBE0-D3(BJ)": 112.4, "r²SCAN-D4": 84.9, "LC-ωPBE-D3(BJ)": 141.6, "ωB97M-V in C-PCM": 135.1}, "energy_without_thermal_terms_by_ωB97M-V_kJ_per_mol": 75.7, "centre": "Si2", "centre's_charge": -0.01, "centre's_neighbours": [{"atoms": "Si2–Si4", "group": "SiH₃(O), which leaves", "length_ang": 2.446, "bond_order": 0.75, "charge": 0.63}, {"atoms": "Si2–Si1", "group": "SiH₃", "length_ang": 2.346, "bond_order": 1.0, "charge": 0.39, "angle_from_the_leaving_atom": 106}, {"atoms": "Si2–Si3", "group": "SiH₃", "length_ang": 2.341, "bond_order": 0.99, "charge": 0.4, "angle_from_the_leaving_atom": 124}, {"atoms": "Si2–O6", "group": "O(O)(Si)", "length_ang": 2.601, "bond_order": 0.14, "charge": -0.55, "hydrogen_bonds_accepted": 1, "angle_from_the_leaving_atom": 43}, {"atoms": "Si2–H14", "group": "H", "length_ang": 1.496, "bond_order": 0.94, "charge": -0.11, "angle_from_the_leaving_atom": 103}], "other_changing_bonds": [{"atoms": "Si4–O6", "length_ang": 1.846, "bond_order": 0.42}, {"atoms": "O5–O6", "length_ang": 1.612, "bond_order": 0.81}, {"atoms": "O5–H22", "length_ang": 1.311, "bond_order": 0.33}, {"atoms": "F7–H22", "length_ang": 1.066, "bond_order": 0.49}]}, {"point": "the products' complex", "molecules": "Si₄H₁₀O + HF + 4 H₂O", "free_energy_at_25_C_kJ_per_mol": {"ωB97M-V": -456.5, "PBE0-D3(BJ)": -433.2, "r²SCAN-D4": -443.7, "LC-ωPBE-D3(BJ)": -448.6, "ωB97M-V in C-PCM": -456.3}, "energy_without_thermal_terms_by_ωB97M-V_kJ_per_mol": -508.1, "centre": "Si2", "centre's_charge": 0.65, "centre's_neighbours": [{"atoms": "Si2–Si4", "group": "SiH₃(O), which leaves", "length_ang": 3.099, "bond_order": 0, "charge": 1.01}, {"atoms": "Si2–Si1", "group": "SiH₃", "length_ang": 2.353, "bond_order": 0.97, "charge": 0.36}, {"atoms": "Si2–Si3", "group": "SiH₃", "length_ang": 2.351, "bond_order": 0.98, "charge": 0.38}, {"atoms": "Si2–O5", "group": "O(Si)", "length_ang": 1.678, "bond_order": 0.7, "charge": -0.99, "hydrogen_bonds_accepted": 1}, {"atoms": "Si2–H14", "group": "H", "length_ang": 1.491, "bond_order": 0.92, "charge": -0.14}], "imaginary_modes_counted_as_real_per_cm": ["22i"]}], "barrier": {"at_25_C_kJ_per_mol": {"ωB97M-V": 124.2, "PBE0-D3(BJ)": 112.4, "r²SCAN-D4": 93.9, "LC-ωPBE-D3(BJ)": 141.6, "ωB97M-V in C-PCM": 135.1}, "range_over_the_methods_kJ_per_mol": 47.7, "that_range_as_percent_of_ωB97M-V's_barrier": 38, "by_ωB97M-V_it_runs": "from the separate reactants to saddle 2", "its_parts_by_ωB97M-V_kJ_per_mol": {"energy_in_a_vacuum": 99.9, "the_continuum": -24.2, "zero_point_energy": -3.7, "thermal_enthalpy": 0.2, "minus_T_times_entropy": 52.0}, "the_same_rise_by_the_structures'_B3LYP-D4_kJ_per_mol": 123.7}, "rates": [{"celsius": 25, "barrier_by_ωB97M-V_kJ_per_mol": 124.2, "log10_of_the_rate_per_second_with_1_mol_per_L_of_etchant_with_its_parts_together": {"ωB97M-V": -9.0, "PBE0-D3(BJ)": -6.9, "r²SCAN-D4": -3.7, "LC-ωPBE-D3(BJ)": -12.0, "ωB97M-V in C-PCM": -10.9}}, {"celsius": 80, "barrier_by_ωB97M-V_kJ_per_mol": 134.4, "log10_of_the_rate_per_second_with_1_mol_per_L_of_etchant_with_its_parts_together": {"ωB97M-V": -7.0, "PBE0-D3(BJ)": -5.3, "r²SCAN-D4": -2.7, "LC-ωPBE-D3(BJ)": -9.6, "ωB97M-V in C-PCM": -8.6}}], "another_path": {"mechanism": "oxidation in one step", "points": ["the reactants' complex", {"point": "saddle 3", "what": "Between the two ends of its descents, Si2–O6 forms, Si4–O6 forms, Si2–Si4 breaks, O5–O6 breaks, H22 moves from F7 to O5, H24 moves from O8 to O10, H25 moves from O6 to O8 and H29 moves from O10 to F7.", "unstable_mode_per_cm": "545i", "that_mode_mostly_changes": ["O5–O6", "Si2–O6", "O5–H22"], "free_energy_at_25_C_kJ_per_mol": {"ωB97M-V": 130.8, "PBE0-D3(BJ)": 116.9, "r²SCAN-D4": 85.0, "LC-ωPBE-D3(BJ)": 150.9, "ωB97M-V in C-PCM": 139.4}, "energy_without_thermal_terms_by_ωB97M-V_kJ_per_mol": 78.5, "centre": "Si2", "centre's_charge": -0.02, "centre's_neighbours": [{"atoms": "Si2–Si4", "group": "SiH₃(O), which leaves", "length_ang": 2.456, "bond_order": 0.72, "charge": 0.65}, {"atoms": "Si2–Si1", "group": "SiH₃", "length_ang": 2.346, "bond_order": 0.99, "charge": 0.39, "angle_from_the_leaving_atom": 105}, {"atoms": "Si2–Si3", "group": "SiH₃", "length_ang": 2.345, "bond_order": 0.99, "charge": 0.4, "angle_from_the_leaving_atom": 104}, {"atoms": "Si2–O6", "group": "O(O)(Si)", "length_ang": 2.599, "bond_order": 0.16, "charge": -0.55, "hydrogen_bonds_accepted": 1, "angle_from_the_leaving_atom": 42}, {"atoms": "Si2–H14", "group": "H", "length_ang": 1.492, "bond_order": 0.94, "charge": -0.11, "angle_from_the_leaving_atom": 125}], "other_changing_bonds": [{"atoms": "Si4–O6", "length_ang": 1.828, "bond_order": 0.43}, {"atoms": "O5–O6", "length_ang": 1.634, "bond_order": 0.79}, {"atoms": "O5–H22", "length_ang": 1.339, "bond_order": 0.31}, {"atoms": "O6–H25", "length_ang": 1.553, "bond_order": 0.17}, {"atoms": "F7–H22", "length_ang": 1.05, "bond_order": 0.51}, {"atoms": "O8–H24", "length_ang": 1.039, "bond_order": 0.62}, {"atoms": "O8–H25", "length_ang": 1.029, "bond_order": 0.66}, {"atoms": "O10–H24", "length_ang": 1.503, "bond_order": 0.2}]}, "the products' complex"], "barrier_at_25_C_kJ_per_mol": {"ωB97M-V": 130.8, "PBE0-D3(BJ)": 116.9, "r²SCAN-D4": 85.0, "LC-ωPBE-D3(BJ)": 150.9, "ωB97M-V in C-PCM": 139.4}}, "net_reaction": {"about": "That bond's reaction with the neutral reagent, between separate molecules in the continuum with no explicit water, each at 1 mol/L but for water, which is pure. The path's own products may differ from these, as by taking up water. Against eight measured equilibria, ωB97M-V's net reactions are 28 kJ/mol (109%) too favourable for the four in which HF replaces a borate's OH, and 6 (47%) off on average for the rest.", "smiles": "OO + [SiH3][SiH]([SiH3])[SiH3] >> O + [SiH3]O[SiH]([SiH3])[SiH3]", "free_energy_at_25_C_kJ_per_mol": {"ωB97M-V": -477.9, "PBE0-D3(BJ)": -451.6, "r²SCAN-D4": -464.6, "LC-ωPBE-D3(BJ)": -467.2, "CCSD(T)": -485.8, "ωB97M-V in C-PCM": -480.0}, "energy_without_thermal_terms_by_ωB97M-V_kJ_per_mol": -492.1}, "other_saddles_or_held_points": {"about": "These are the structures' own B3LYP-D4 energies, with no thermal terms, above the reactants' complex. None is on the paths above.", "list": [{"between": ["the reactants' complex", "an adduct"], "is_a_saddle": true, "energy_kJ_per_mol": 98.8, "changing_bonds_ang": ["Si–O 1.99", "O–H 2.65", "O–H 1.04", "O–H 1.49"]}, {"between": ["the products' complex", "an adduct"], "is_a_saddle": true, "energy_kJ_per_mol": 108.9, "changing_bonds_ang": ["Si–Si 2.42", "Si–O 1.85", "Si–O 2.62", "O–O 1.61", "O–H 1.48", "F–H 0.99"]}]}, "starts_in_the_search": 7878, "series": ["Si–SiH₃, with H or SiH₃ on the centre, in which what changes is the number of SiH₃ groups on the centre", "SiH–SiH₃, with SiH₃ or GeH₃ on the centre, in which what changes is the number of GeH₃ groups on the centre", "MH with three M′H₃ groups, one of which leaves, in which what changes is the elements M and M′", "SiH–SiH₃, with SiH₃ or OSiH₃ on the centre, in which what changes is the number of OSiH₃ groups on the centre", "SiH(SiH₃)₂–SiH₃ with each etchant"], "structures_ang": {"the separate cluster": ["Si -0.854 -2.035 -0.219", "Si -0.554 0.232 0.304", "Si -0.176 1.452 -1.663", "Si 1.281 0.477 1.745", "H 0.366 -2.557 -0.890", "H -1.093 -2.835 1.012", "H -2.010 -2.222 -1.136", "H -1.780 0.748 0.977", "H 1.048 0.942 -2.337", "H 0.017 2.896 -1.365", "H -1.322 1.314 -2.602", "H 1.491 1.907 2.096", "H 1.077 -0.292 3.001", "H 2.510 -0.028 1.078"], "the reactants' complex": ["Si -1.035 0.659 -2.554", "Si -1.254 -1.263 -1.226", "Si 0.694 -2.564 -1.368", "Si -3.079 -2.527 -1.988", "O -0.852 1.670 2.059", "O -0.605 2.105 0.707", "F 0.868 3.332 3.320", "O 1.810 0.833 0.505", "O 0.602 -0.735 2.353", "O 2.843 2.725 2.089", "H -2.210 1.555 -2.391", "H -0.952 0.254 -3.983", "H 0.196 1.419 -2.214", "H -1.490 -0.878 0.191", "H 1.908 -1.751 -1.095", "H 0.813 -3.135 -2.736", "H 0.651 -3.686 -0.393", "H -3.242 -3.766 -1.181", "H -4.341 -1.745 -1.905", "H -2.861 -2.918 -3.406", "H -0.322 2.310 2.593", "H 0.257 1.661 0.492", "H 1.732 3.077 2.817", "H 1.522 0.075 1.073", "H 2.195 0.452 -0.298", "H -0.041 0.009 2.338", "H 0.094 -1.510 2.068", "H 2.570 1.995 1.468", "H 3.528 2.347 2.664"], "saddle 1": ["Si -1.068 2.479 -0.326", "Si -0.238 1.935 1.800", "Si 2.069 2.372 1.798", "Si -0.521 -0.227 2.678", "O -0.569 -1.031 0.695", "O -1.749 -0.625 -0.046", "F 1.980 -2.771 -1.734", "O -0.229 -3.064 -3.037", "O -1.391 -0.945 -2.556", "O 1.415 -0.700 -0.786", "H -0.743 3.905 -0.617", "H -0.453 1.663 -1.403", "H -2.546 2.344 -0.410", "H -0.827 2.935 2.743", "H 2.778 1.428 0.889", "H 2.648 2.196 3.159", "H 2.389 3.753 1.344", "H -1.894 -0.800 2.749", "H -0.395 0.213 4.144", "H 0.657 -1.144 2.648", "H 1.730 -1.738 -1.239", "H -2.437 -1.235 0.278", "H -1.523 -0.833 -1.541", "H 0.642 -3.041 -2.544", "H -0.726 -3.816 -2.675", "H -0.817 -0.214 -2.849", "H -0.881 -1.884 -2.759", "H 0.566 -0.815 -0.160", "H 2.133 -0.339 -0.241"], "intermediate 1": ["Si -0.357 3.021 1.003", "Si -0.930 2.069 -1.065", "Si 0.929 2.266 -2.479", "Si -1.814 -0.098 -0.720", "O 0.110 -0.688 -1.253", "O 0.195 -2.125 -1.487", "F 1.307 -0.404 2.680", "O 0.115 -3.576 0.615", "O -0.466 -2.343 2.676", "O 2.013 -0.330 0.427", "H -1.411 2.772 2.025", "H -0.168 4.495 0.900", "H 0.913 2.436 1.508", "H -2.018 2.922 -1.633", "H 2.152 1.728 -1.825", "H 1.198 3.692 -2.819", "H 0.729 1.536 -3.760", "H -2.211 -0.977 -1.864", "H -1.572 -0.800 0.570", "H -3.226 0.419 -0.384", "H 1.623 -0.345 1.647", "H -1.345 -1.946 2.563", "H -0.567 -2.301 -2.073", "H 1.011 -3.940 0.727", "H 0.129 -2.955 -0.209", "H 0.164 -1.579 2.742", "H -0.142 -3.023 1.507", "H 1.236 -0.460 -0.235", "H 2.405 0.532 0.216"], "saddle 2": ["Si -2.473 1.383 1.949", "Si -0.170 1.693 1.628", "Si 0.190 2.155 -0.639", "Si 0.918 -0.134 2.836", "O 2.247 -1.618 0.665", "O 1.279 -0.387 1.044", "F 2.559 -1.408 -1.681", "O -0.789 -1.764 -0.143", "O 0.167 -1.972 -2.465", "O -0.771 -0.231 -4.110", "H -2.787 1.000 3.353", "H -2.949 0.283 1.063", "H -3.267 2.599 1.620", "H 0.230 2.907 2.407", "H -0.379 1.072 -1.483", "H 1.642 2.263 -0.945", "H -0.449 3.433 -1.068", "H 2.368 -0.150 3.212", "H 0.263 -1.464 3.024", "H 0.392 0.519 4.129", "H 3.070 -1.343 1.112", "H 2.439 -1.484 -0.624", "H -1.568 -0.546 -4.568", "H -1.613 -1.256 -0.080", "H -0.103 -1.220 0.325", "H -0.305 -1.879 -1.536", "H 1.126 -1.745 -2.284", "H -0.216 -1.273 -3.108", "H -1.052 0.567 -3.633"], "the products' complex": ["Si -1.915 -1.871 1.557", "Si -0.194 -2.306 0.012", "Si 1.856 -2.691 1.095", "Si -0.834 -0.479 -2.408", "O -0.023 -1.030 -1.065", "O -1.491 1.784 0.611", "F 2.043 2.676 -1.621", "O -0.613 3.354 -1.463", "O 2.068 0.681 -0.297", "O 0.802 1.278 1.968", "H -1.498 -0.840 2.541", "H -3.151 -1.412 0.870", "H -2.215 -3.132 2.289", "H -0.561 -3.514 -0.781", "H 2.973 -2.771 0.117", "H 1.752 -3.986 1.820", "H 2.149 -1.619 2.080", "H -0.923 -1.574 -3.404", "H -0.053 0.651 -2.950", "H -2.197 -0.041 -2.031", "H 1.413 0.064 -0.686", "H -2.175 2.272 1.093", "H 0.349 3.178 -1.553", "H -0.678 4.301 -1.265", "H -1.213 2.384 -0.126", "H 2.066 1.804 -1.049", "H 1.670 0.910 0.594", "H -0.085 1.454 1.556", "H 0.681 0.475 2.497"], "saddle 3": ["Si -2.995 -0.388 -1.672", "Si -1.811 -0.584 0.343", "Si -3.080 -1.855 1.852", "Si 0.099 -2.031 -0.193", "O 2.401 -0.435 0.714", "O 0.780 -0.490 0.514", "F 2.668 1.366 2.260", "O 0.739 1.702 -0.823", "O 2.965 0.723 -1.809", "O 1.453 3.383 0.939", "H -2.237 0.436 -2.654", "H -4.324 0.256 -1.477", "H -3.224 -1.726 -2.282", "H -1.704 0.791 0.915", "H -4.432 -1.267 2.066", "H -3.260 -3.242 1.348", "H -2.406 -1.931 3.178", "H -0.968 -3.023 -0.687", "H 0.880 -1.948 -1.465", "H 0.739 -2.918 0.823", "H 2.698 -0.130 -0.178", "H 2.553 0.577 1.577", "H 0.713 3.759 1.441", "H 0.984 2.444 -0.137", "H 0.625 0.842 -0.270", "H 3.768 1.258 -1.919", "H 1.572 1.503 -1.348", "H 2.904 0.176 -2.609", "H 1.901 2.754 1.552"]}, "run_times": ["search by a learned potential (OrbMol-v2) plus a model of solvation (29 atoms): 917 s on 32 vCPUs (AMD EPYC).", "convergence of saddles, with the descents to their ends, by B3LYP-D4 in C-PCM water, in PySCF, 5 runs (29 atoms): 961 to 1,803 s each on 8 vCPUs (AMD EPYC, Intel Xeon).", "relaxation of the lowest candidates by B3LYP-D4 in C-PCM water, in PySCF, 4 runs (29 atoms): 44 to 536 s each on 8 vCPUs (AMD EPYC, Intel Xeon).", "vibrations by B3LYP-D4 in C-PCM water, in PySCF, 6 runs (29 atoms): 418 to 744 s each on 32 vCPUs (AMD EPYC, Intel Xeon).", "def2-TZVPD single points in PySCF, in four functionals in SMD water, and in ωB97M-V also in C-PCM and a vacuum, 15 runs (3 to 29 atoms): 18 to 1,366 s each on 4 vCPUs (AMD EPYC, Intel Xeon).", "search by a learned potential (OrbMol-v2) plus a model of solvation, 3 runs (14 to 15 atoms): 27 to 381 s each on 16 vCPUs (AMD EPYC).", "relaxation of the lowest candidates by B3LYP-D4 in C-PCM water, in PySCF, 5 runs (3 to 15 atoms): 17 to 197 s each on 4 vCPUs (AMD EPYC).", "vibrations by B3LYP-D4 in C-PCM water, in PySCF, 2 runs (14 to 15 atoms): 98 to 179 s each on 16 vCPUs (AMD EPYC, Intel Xeon).", "vibrations by B3LYP-D4 in C-PCM water, in PySCF, 3 runs (3 to 15 atoms): 7 to 336 s each on 4 vCPUs (AMD EPYC).", "search by a learned potential (OrbMol-v2) plus a model of solvation, 2 runs (3 to 4 atoms): 10 to 60 s each on 4 vCPUs (AMD EPYC)."]}